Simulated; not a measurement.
{"formula": "Ce3PuO8", "space_group": "Cmmm", "property": "orbital make-up of the electronic states", "method": {"name": "r²SCAN+U (U = 1 eV on Ce and 1 eV on Pu), with Löwdin's projections of the states", "program": "dft", "known_error": "We haven't tested it with a U on an f shell, and without a U another choice of orbitals often changes a share by 10 to 60% of itself, and typically moves a centre by 0.1 eV, or by 0.3 for an early metal's d and 0.7 for a metal's p."}, "notes": ["The DFT code projects the states on free atoms' orbitals, made orthogonal by Löwdin's method, and our own script averages over energy, so counts and shares are approximate.", "A shell's centre is the mean energy of the middle 80% of its filled states, over all its element's atoms, and its marks are the means around their 10% and 90% points. Its count includes its share of the bonds, so a formally empty shell has one too.", "What a shell has below the lowest energy that is counted, as in the 2s bands of N, O and F, is left out, so its count can be short.", "Energies are from the valence-band top, and states are counted down to −12 eV. A shell may have gaps between its marks, so its centre is a mean and needn't be a level. Weight in a distant band can pull a mark far out, and the centre too.", "The U lowers the filled states of the shell that it acts on and raises the empty ones, so these figures depend on its size.", "In reality the 5f states of Pu are much changed by spin–orbit coupling and by correlation, which are left out, so their figures are only a rough guide.", "The shares of the highest filled and the lowest empty state are means over any states that are degenerate with them. Those within 0.3 eV can differ, since a flatter band nearby can outweigh that state.", "The rest of the states lies in shells that aren't named, such as most elements' outer s, or in no orbital, as between the atoms. Most metals' empty p shells aren't projected on, so their neighbours' counts and shares take in part of that weight.", "The d shells of Ce and Pu are wide enough to take in part of the neighbours' states, so their weight in the filled states can be too high.", "These states are calculated without spin–orbit coupling, which would split Ce 4f.", "The remaining notes are on the crystal's structure and ground state.", "In our tests on UO₂, CeO₂ and CeF₃, the gap in r²SCAN+U was about 1 to 3 eV too narrow (against the measured gaps in Chen and Kaltsoyannis, J. Phys. Chem. C 126, 11426, 2022; Lukens et al., Chemical Science, 2023; and Itoh et al., Journal of Luminescence, 2009).", "With spin–orbit coupling a gap in r²SCAN+U is usually too narrow, so it needn't be nearer the real one than the gap without.", "r²SCAN+U can choose the wrong magnetic order, or give one to a crystal that really has none."], "caution": "The crystal's structure or ground state is in some doubt; see the notes after the results.", "values": {"filled_shells": {"Ce 5d": {"electrons_per_atom": 1.3, "centre_eV": -3.38, "lower_mark_eV": -4.3, "upper_mark_eV": -1.8}, "Ce 4f": {"electrons_per_atom": 0.8, "centre_eV": -1.81, "lower_mark_eV": -3.1, "upper_mark_eV": -0.9}, "Pu 6d": {"electrons_per_atom": 1.3, "centre_eV": -3.44, "lower_mark_eV": -4.3, "upper_mark_eV": -2.0}, "Pu 5f": {"electrons_per_atom": 4.7, "centre_eV": -1.32, "lower_mark_eV": -3.0, "upper_mark_eV": -0.3}, "O 2p": {"electrons_per_atom": 4.7, "centre_eV": -2.45, "lower_mark_eV": -4.0, "upper_mark_eV": -1.1}}, "shares_within_0.3_eV_of_the_valence_band_top_percent": {"Pu 5f": 48, "O 2p": 39, "Ce 4f": 8, "Ce 5d": 2, "the rest": 3}, "shares_within_0.3_eV_of_the_conduction_band_bottom_percent": {"Ce 4f": 94, "Pu 5f": 4, "O 2p": 1, "Ce 5d": 1}, "shares_of_the_highest_filled_state_percent": {"O 2p": 51, "Pu 5f": 42, "Ce 5d": 2, "Ce 4f": 1, "the rest": 4}, "shares_of_the_lowest_empty_state_percent": {"Ce 4f": 84, "Pu 5f": 15, "the rest": 1}, "other_spins_edge_below_the_valence_band_top_eV": 0.8, "other_spins_edge_above_the_conduction_band_bottom_eV": 0.07, "top_and_bottom_have_opposite_spins": false}, "structure": {"cell": {"a": 7.673, "b": 10.884, "c": 3.836}, "sites": [["Ce", "2a", 0, 0, 0], ["Ce", "4f", 0.25, 0.25, 0.5], ["Pu", "2b", 0.5, 0, 0], ["O", "4j", 0, 0.1249, 0.5], ["O", "4j", 0, 0.3767, 0.5], ["O", "8p", 0.2484, 0.3749, 0]], "relaxed_in": "r²SCAN+U (U = 1 eV on Ce and 1 eV on Pu)", "starting_structure": "a calculated one, made by putting other elements into a structure from the Materials Project or the Crystallography Open Database and relaxing it with the learned potential PET-OMat"}, "ground_state": {"method": "r²SCAN+U", "program": "dft", "energy_above_hull_meV_per_atom": 2, "magnetic_order": "ferromagnetic"}, "notes_on_the_results": {"notes": ["The remaining notes are on the crystal's structure and ground state.", "The ground state's moments on plutonium are the spins alone, without the orbital moments that spin–orbit coupling brings. The real moments on plutonium, and their order, may be quite different, or they may vanish.", "The electrons with a U may settle in several states, and this is the lowest that a search found in this cell."]}, "run_times": {"this_property": ["r²SCAN+U single point with density of states (12 atoms, 112 k-points, 1,215-point k-mesh for the density of states, spin-polarised): 58 s on 16 vCPUs (Intel Xeon)."]}}